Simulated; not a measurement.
{"formula": "KCuNiF6", "space_group": "Ima2", "property": "refractive index and optical absorption", "method": {"name": "r²SCAN+U by independent particles, moved to HSE06's gap, without excitons, local fields, phonons or spin–orbit coupling", "program": "dft", "known_error": "We have no test on magnets, and in our tests on 54 other crystals with direct gaps over 1.2 eV, it missed the refractive index measured below the gap by 3% on average."}, "notes": ["The onsets share the error of HSE06's gap. In our tests on 44 magnetic insulators of 3d metals, HSE06 missed the measured gap, mostly an edge of absorption, by 0.7 eV on average, and was usually too wide.", "The remaining notes are on the crystal's structure and ground state.", "A non-collinear magnetic order, of which none was calculated, may be lower.", "r²SCAN+U can choose the wrong magnetic order, or give one to a crystal that really has none."], "caution": "Some of these results are doubtful; see the notes after them.", "structure": {"cell": {"a": 7.151, "b": 10.053, "c": 7.195}, "sites": [["K", "4b", 0.25, 0.1473, 0], ["Cu", "4b", 0.25, 0.7494, 0.3365], ["Ni", "4a", 0, 0, 0.5846], ["F", "4b", 0.25, 0.0837, 0.5932], ["F", "4b", 0.25, 0.6904, 0.5881], ["F", "8c", 0.0598, 0.6279, 0.8871], ["F", "8c", 0.0609, 0.6223, 0.295]], "relaxed_in": "r²SCAN+U (U = 2.4 eV on Ni)", "starting_structure": "a calculated one from the Alexandria database"}, "values": {"refractive_index_at_long_wavelengths": 1.76, "electronic_permittivity": 3.11, "refractive_index_at_589_nm": 2.14, "refractive_index_at_589_nm_by_polarisation": {"along a": 1.99, "along b": 2.19, "along c": 2.23}, "birefringence_at_long_wavelengths": 0.031, "birefringence_at_589_nm": 0.239, "abbe_number": null, "onset_of_direct_absorption_at_1_per_μm_eV": 1.96, "onset_above_band_gap_eV": 0.07, "onset_of_direct_absorption_at_10_per_μm_eV": 2.32, "direct_absorption_at_589_nm_per_μm": 2.6, "efficiency_of_an_ideal_solar_cell_0.5_μm_thick_by_direct_absorption_percent": 22.9}, "ground_state": {"method": "r²SCAN+U", "program": "dft", "energy_above_hull_meV_per_atom": 5, "magnetic_order": "antiferromagnetic"}, "notes_on_the_results": {"notes": ["Every transition is moved up by 1.19 eV, which makes the least direct gap 1.89 eV, as in HSE06. That is also its band gap.", "The transition across r²SCAN+U's least direct gap is forbidden or nearly so: its Kane energy 2|p|²/m is under 0.01 eV. No transition at that point up to 3.0 eV higher has a mean Kane energy of 1 eV.", "Some polarisation reaches 1 per μm at 1.93 eV, and at 2.12 eV all of them do, a spread of 0.19 eV. By axis, it is first reached at 1.93 eV along a, 2.04 eV along b and 2.12 eV along c.", "Up to 9 eV, the mean ε₂, smoothed by 0.1 eV, has peaks of 3.5 at 2.7 eV, 2.0 at 3.6 eV, 1.9 at 4.4 eV and 0.80 at 6.5 eV.", "Light of 589 nm lies above the direct gap, so the index there is the real part of a complex one, which we haven't tested and which can change fast with the wavelength. The mean index rises by 0.0136 from 656 to 486 nm, for an Abbe number of 83.8, which doesn't count, since the crystal absorbs at or near those wavelengths.", "Sunlight (AM1.5G) offers 17.3 mA/cm² above the band gap of 1.89 eV, of which a film 500 nm thick on a mirror, with no reflection at its front, absorbs 15.7. With only the radiative loss of a perfect absorber with that gap, a film's efficiency would be 22.9%. That is as uncertain as the absorption near the edge.", "The shift exceeds the gap that it corrects, so the strength of the absorption near the edge is uncertain. Where that absorption is strong, the index is uncertain too, even at long wavelengths. In a magnet one shift for all transitions is crude, and those within an ion's own shell, which colour many such crystals, are missing.", "The remaining notes are on the crystal's structure and ground state.", "The crystal's relaxation began in space group Imma with 18 atoms in the primitive cell, and didn't keep that symmetry.", "The crystal has moments on Cu, which has no U, and in our tests on such compounds the gap in r²SCAN+U was typically a third of HSE06's."]}, "run_times": {"this_property": ["HSE06 single point with band energies (36 atoms, 18 k-points, bands at 6 k-points, spin-polarised): 1.8 min on 32 vCPUs (Intel Xeon).", "r²SCAN+U single point with independent-particle optics (36 atoms, 192 k-points, 306 bands, k·p interpolation between the k-points, spin-polarised): 3.0 min on 16 vCPUs (AMD EPYC).", "r²SCAN+U single point with independent-particle optics (36 atoms, 192 k-points, 1 k-point for the optics, 67 empty bands, spin-polarised): 9.2 min on 16 vCPUs (Intel Xeon).", "Together these used 4.2 vCPU-hours."]}}